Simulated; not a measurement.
{"formula": "Sr2AgIn4Ga3", "space_group": "P-4m2", "property": "relaxed structure and formation energy", "method": {"name": "r²SCAN", "program": "dft", "known_error": "On alloys and other crystals with few anions or none in our tests, it missed measured formation enthalpies by 0.05 eV per atom and volumes by 1.5% on average. Its competing phases and elements may have used any of our builds. Put on one zero, their energies agreed within 0.13 meV per atom in nine of ten, but about one magnetic run in fifty ended in another state."}, "notes": ["A learned potential took the relaxation's first steps, and DFT finished it. No distortion of lower symmetry was looked for, except any that an order of spins or orbitals brings, so the crystal may be unstable against one.", "The hull is built from a list of measured and predicted phases of these elements, in the same method. Most of those were relaxed by a learned potential and then loosely by DFT, which in a few left the potential's cell as it was.", "In our tests the cohesive energies of 22 transition metals missed by 0.4 eV per atom on average, and a compound carries its elements' errors in proportion.", "The states at the Fermi level are averaged over about 0.1 eV.", "A label such as In1 counts that element's sites, in the structure's order.", "The formation energy is relative to fcc Sr (ferromagnetic in r²SCAN, unlike the real metal; the moments lower that metal by about 8 meV per Sr atom), fcc Ag, tetragonal In and α-Ga.", "Our list of phases has no other structure of this formula, so none was compared."], "structure": {"cell": {"a": 4.619, "c": 11.649}, "sites": [["Sr", "2g", 0, 0.5, 0.2471], ["Ag", "1a", 0, 0, 0], ["In", "1c", 0.5, 0.5, 0.5], ["In", "1d", 0, 0, 0.5], ["In", "2g", 0, 0.5, 0.8684], ["Ga", "1b", 0.5, 0.5, 0], ["Ga", "2g", 0, 0.5, 0.6399]], "relaxed_in": "r²SCAN", "before_relaxation": {"source": "a calculated one from the Alexandria database", "space_group": "P-4m2", "cell": {"a": 4.669, "c": 11.783}, "sites": [["Sr", "2g", 0, 0.5, 0.2484], ["Ag", "1a", 0, 0, 0], ["In", "1c", 0.5, 0.5, 0.5], ["In", "1d", 0, 0, 0.5], ["In", "2g", 0, 0.5, 0.867], ["Ga", "1b", 0.5, 0.5, 0], ["Ga", "2g", 0, 0.5, 0.6391]]}}, "values": {"formation_energy_eV_per_atom": -0.405, "energy_above_hull_meV_per_atom": 34, "cohesive_energy_eV_per_atom": 2.86, "band_gap_eV": 0.0, "states_at_fermi_level_per_eV_per_atom": 0.27, "unenhanced_sommerfeld_coefficient_mJ_per_K2_per_mol_of_atoms": 0.63, "density_g_per_cm3": 6.36, "volume_Å3_per_atom": 24.86, "magnetic_order": "none", "dimensions_of_bonding": 3, "is_polar": false, "nearest_neighbours_Å": {"In–Ga": 2.66, "Ag–In": 2.77, "Sr–Ga": 3.52}, "neighbours": {"Sr": "6 Ga (4 at 3.52 and 2 at 3.69 Å), 8 In (4 at 3.53 and 4 at 3.74 Å) and 2 Ag at 3.69 Å", "Ag": "4 In at 2.77 Å, 4 Ga at 3.27 Å and 4 Sr at 3.69 Å [distorted cuboctahedron]", "In1 and In2": "4 Ga at 2.83 Å, 4 In at 3.27 Å and 4 Sr at 3.74 Å [distorted cuboctahedron]", "In3": "3 Ga (1 at 2.66 and 2 at 2.77 Å), 2 Ag at 2.77 Å and 4 Sr at 3.53 Å", "Ga1": "4 In at 2.77 Å, 4 Ag at 3.27 Å and 4 Sr at 3.69 Å [distorted cuboctahedron]", "Ga2": "5 In (1 at 2.66 and 4 at 2.83 Å) and 4 Sr at 3.52 Å"}, "lowest_mixture_of_other_formulas": [{"formula": "SrAgIn3", "space_group": "I4mm", "share_of_atoms": 0.5, "formation_energy_eV_per_atom": -0.415, "structure_is_by_analogy": true}, {"formula": "SrGa4", "space_group": "I4/mmm", "share_of_atoms": 0.375, "formation_energy_eV_per_atom": -0.479, "structure_is_from": "the Materials Project"}, {"formula": "SrIn4", "space_group": "I4/mmm", "share_of_atoms": 0.125, "formation_energy_eV_per_atom": -0.407, "structure_is_from": "the Materials Project"}], "energy_above_that_mixture_meV_per_atom": 34}, "notes_on_the_results": {"notes": ["No moments survive from a start with parallel spins.", "Its electrons could fill whole bands, but these overlap the next by at least 1.85 eV."]}, "run_times": {"relaxation_and_ground_state": ["The learned potential PET-MAD, first guess at the structure, which DFT may not use (10 atoms): 10 s on 4 vCPUs (AMD EPYC).", "r²SCAN single point, 4 runs (10 atoms): from 14 s (36 k-points, spin-polarised) to 29 s (384 k-points) on 4 vCPUs (AMD EPYC), summing to 80 s.", "r²SCAN relaxation (10 atoms, 144 k-points, 6 steps): 35 s on 4 vCPUs (AMD EPYC).", "r²SCAN single point with band energies (10 atoms, 196 k-points, bands at 101 k-points): 14 s on 16 vCPUs (AMD EPYC).", "Together these used 12 vCPU-minutes."]}}